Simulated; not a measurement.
{"material": "amorphous SiO₂/largely crystalline HfO₂ with an oxide layer of 50% Li and 50% Lu", "family": "dipole layers between amorphous silica and largely crystalline hafnia", "design": {"dopant": "Li", "codopant": "Lu", "share": 50}, "added_cations_1e14_per_cm2": {"Li": 3.63, "Lu": 3.63}, "method": "Learned potentials made this structure. NEP89 quenched the two films, and PET-MAD relaxed them, and then, with every mass set to 25 u, melted the middle of the stack at 5000 K, held it at 3200 K for 4.5 ps, cooled it to 1400 K in 9 ps and then to 100 K, and relaxed it. r²SCAN at 500 eV (PAW, Γ point, dipole correction) then relaxed it for up to 12 steps, towards 0.12 eV/Å. Atoms tagged 0 stayed where the potentials put them, and those tagged 2 moved as one body. The undoped stacks' and crystalline oxides' values were calculated beforehand in the DFT code, with the same PAW files. A threshold shift is the vacuum step of a blank, which is the same stack with a layer of HfO₂, less this stack's.", "check_against_measurements": "This method missed its check: for six elements, differences between mean shifts were 0.32 V off, where 0.25 was allowed and predicting no change gives 0.44. That supports a large change's direction, and not its size. The other quantities are unchecked. No measured shift was compared for Li. No measured shift was compared for Lu.", "limits": "There is no silicon channel, gate metal or fixed charge, and the layer was put at the interface by hand. The potentials have no explicit long-range electrostatics. PET-MAD's energies favour large dipoles more than r²SCAN's do, so it probably exaggerates differences between layers. The slab's free faces can set its gap. The melt's height is fixed by an assumed volume for each oxide, which the added thickness mostly repeats.", "note": "This is one small glass. Its step scatters from glass to glass by 0.6 to 1.2 V, depending on the layer, so only the mean of many is a prediction. A state's shares are as the DFT code divides it among the atoms, and another division would give other shares.", "zero_of_the_shifts": "The blank only adds HfO₂ to HfO₂, which should shift nothing, yet its vacuum step lies 0.26 ± 0.05 V from that of the stack with no layer, for an unknown cause. So the zero of these shifts is unsure by about that much, and those from the blank were mostly more negative than the measured ones.", "threshold_shift_of_all_cells_V": {"mean": -0.632, "standard_error": 0.084, "cells": 128, "mean_from_the_stack_with_no_layer": -0.367}, "r2SCAN": {"vacuum_step_hafnia_less_silica_eV": 0.148, "slab_gap_eV": 3.946, "highest_filled_state_shares": {"O": 0.79, "Si": 0.01, "Hf": 0.02, "Li": 0.0, "Lu": 0.18}, "lowest_empty_state_shares": {"O": 0.64, "Si": 0.34, "Hf": 0.0, "Li": 0.02, "Lu": 0.0}, "threshold_shift_V": -1.566, "largest_force_left_eV_per_angstrom": 0.24, "dopants": {"Li": {"effective_coordination_number": 2.94, "oxygen_bond_angstrom": 1.984, "share_of_its_oxygens_on_Si": 1.0, "share_of_its_oxygens_on_Hf": 0.0}, "Lu": {"effective_coordination_number": 5.43, "oxygen_bond_angstrom": 2.203, "share_of_its_oxygens_on_Si": 0.47, "share_of_its_oxygens_on_Hf": 0.74}}, "Si_O_Si_bridges": 41, "oxygens_on_one_Si": 14, "O_O_bonds": 0}, "structure_from_the_learned_potentials": {"cell_angstrom": [10.5, 10.5, 28.0], "elements": "O O O O O O Si O O O O O Si Si O O Si O O Si O O Si Si O O O Si O Si Si O O O O O Si O O O Si O O Si Si Si O Si Si Si Si Si O O Si Si O O O O O Si O O Si O O O O O O O Hf O Hf Hf O Hf Hf Hf O Hf O O O O O O O Hf Hf O Hf Hf O O O O Hf O O O Hf O O O O Hf O O O O O Hf O O O Hf Hf Hf O Hf O O O Hf Hf O O O O O O O O O O Hf Hf O O O Hf O Li O O O O O O Li Lu Lu Li Lu O Li Lu O", "tags": "1101110100001111010000111111010101100110101000101111100111111001100000012111212122221221212121112122112121121112211121111222212211221222212111221111111111111111", "positions_angstrom": [[1.443, 5.524, 15.642], [6.054, 8.83, 13.267], [5.738, 10.232, 6.156], [7.214, 6.604, 12.472], [6.955, 4.213, 10.909], [4.404, 0.743, 10.662], [6.43, 6.566, 7.384], [1.484, 4.903, 10.888], [1.25, 0.537, 7.269], [0.655, 1.933, 5.148], [3.642, 8.702, 6.594], [6.142, 5.999, 8.906], [7.747, 2.208, 13.004], [8.301, 3.457, 10.412], [10.071, 1.251, 8.979], [5.807, 8.084, 10.743], [0.728, 7.141, 7.785], [2.289, 1.91, 9.303], [9.621, 7.134, 5.238], [8.644, 1.46, 8.123], [10.139, 5.967, 7.542], [3.02, 0.403, 5.476], [5.478, 4.5, 11.565], [3.52, 1.983, 14.633], [1.732, 10.187, 12.647], [7.895, 2.517, 9.106], [8.241, 8.833, 11.608], [2.23, 9.853, 14.16], [0.461, 9.756, 5.043], [5.157, 6.877, 9.88], [0.999, 1.764, 8.306], [9.523, 4.456, 10.014], [2.16, 6.698, 7.133], [0.752, 6.888, 9.387], [8.685, 2.335, 11.618], [4.944, 6.432, 6.67], [1.363, 0.512, 5.652], [9.837, 6.55, 11.452], [1.364, 3.492, 17.134], [7.773, 0.113, 7.897], [3.318, 0.567, 9.475], [8.379, 9.39, 5.726], [4.546, 3.225, 11.019], [7.14, 9.61, 6.784], [4.124, 10.233, 6.533], [3.674, 7.267, 7.305], [6.327, 1.677, 12.363], [10.28, 2.947, 6.133], [9.666, 8.059, 11.994], [6.841, 8.088, 12.085], [1.748, 9.186, 11.325], [0.17, 5.647, 10.397], [3.589, 9.056, 14.078], [0.056, 8.493, 7.19], [9.87, 8.713, 5.737], [4.816, 1.822, 11.825], [0.127, 9.069, 11.074], [2.646, 7.934, 11.628], [5.337, 4.55, 13.124], [8.234, 1.364, 14.314], [2.63, 3.326, 14.837], [9.252, 5.818, 6.186], [8.962, 2.128, 6.671], [4.61, 5.745, 10.902], [1.259, 3.896, 15.536], [9.746, 4.379, 5.542], [3.961, 7.389, 8.9], [6.796, 8.162, 7.447], [7.65, 5.815, 6.592], [4.055, 0.388, 8.027], [0.745, 3.134, 7.449], [2.284, 9.935, 9.946], [5.174, 6.72, 21.427], [8.731, 6.2, 15.501], [5.16, 0.665, 17.306], [8.385, 5.766, 17.422], [5.173, 2.836, 22.9], [6.816, 8.493, 18.878], [3.424, 4.132, 22.53], [1.713, 0.122, 16.959], [1.674, 2.836, 22.902], [6.925, 9.383, 22.528], [10.424, 0.353, 21.142], [6.924, 2.882, 20.946], [6.562, 9.736, 16.753], [5.176, 8.088, 22.898], [5.174, 0.028, 22.952], [3.206, 1.43, 17.472], [3.422, 2.881, 20.945], [1.892, 5.568, 17.808], [3.424, 9.382, 22.528], [8.63, 6.913, 19.28], [6.922, 4.132, 22.53], [0.059, 2.741, 18.74], [5.167, 9.698, 19.022], [1.613, 1.592, 19.354], [3.424, 0.354, 21.138], [8.561, 9.507, 18.912], [8.672, 6.718, 21.428], [10.427, 8.132, 20.941], [10.46, 6.347, 17.606], [8.756, 1.856, 19.362], [10.424, 9.38, 22.529], [9.846, 8.728, 16.877], [3.425, 5.604, 21.141], [3.822, 4.458, 17.78], [5.245, 2.04, 19.017], [1.673, 6.718, 21.426], [10.299, 3.412, 15.07], [1.585, 4.219, 19.337], [6.684, 4.844, 18.583], [8.674, 8.087, 22.899], [8.673, 0.029, 22.957], [7.14, 2.951, 18.765], [3.392, 6.948, 17.364], [1.302, 9.263, 15.36], [10.425, 2.88, 20.948], [8.373, 3.043, 15.616], [10.308, 8.103, 18.759], [3.172, 2.899, 18.847], [10.472, 1.158, 17.227], [5.175, 1.469, 21.427], [3.425, 8.131, 20.943], [1.674, 5.278, 22.953], [5.173, 5.278, 22.954], [5.251, 5.868, 17.377], [1.674, 1.468, 21.429], [8.675, 2.837, 22.902], [7.235, 1.795, 17.058], [6.996, 4.455, 16.175], [8.67, 5.278, 22.956], [6.922, 5.604, 21.14], [1.716, 7.009, 19.322], [6.927, 8.132, 20.942], [1.673, 8.086, 22.897], [6.926, 0.356, 21.14], [1.675, 0.027, 22.955], [3.474, 8.418, 18.745], [10.423, 4.132, 22.532], [4.837, 1.618, 15.48], [5.124, 7.048, 19.233], [9.023, 3.782, 17.69], [8.676, 1.469, 21.431], [10.422, 5.604, 21.142], [4.25, 8.61, 12.417], [2.373, 0.824, 14.938], [3.786, 1.756, 13.043], [1.596, 9.355, 18.488], [6.892, 7.196, 17.351], [10.027, 8.114, 13.524], [5.275, 6.54, 15.455], [9.443, 0.146, 10.93], [6.822, 5.582, 14.258], [5.244, 8.627, 15.268], [2.638, 3.591, 10.462], [8.627, 10.453, 17.029], [3.813, 9.574, 16.891], [2.714, 6.145, 11.52], [0.026, 7.315, 15.367], [7.784, 3.668, 13.734]]}, "structure_after_r2SCAN": {"cell_angstrom": [10.5, 10.5, 28.0], "elements": "O O O O O O Si O O O O O Si Si O O Si O O Si O O Si Si O O O Si O Si Si O O O O O Si O O O Si O O Si Si Si O Si Si Si Si Si O O Si Si O O O O O Si O O Si O O O O O O O Hf O Hf Hf O Hf Hf Hf O Hf O O O O O O O Hf Hf O Hf Hf O O O O Hf O O O Hf O O O O Hf O O O O O Hf O O O Hf Hf Hf O Hf O O O Hf Hf O O O O O O O O O O Hf Hf O O O Hf O Li O O O O O O Li Lu Lu Li Lu O Li Lu O", "tags": "1101110100001111010000111111010101100110101000101111100111111001100000012111212122221221212121112122112121121112211121111222212211221222212111221111111111111111", "positions_angstrom": [[1.297, 5.884, 15.456], [6.124, 8.612, 13.242], [5.738, 10.232, 6.156], [7.122, 6.461, 12.134], [6.947, 4.185, 10.848], [4.365, 0.701, 10.673], [6.43, 6.566, 7.384], [1.492, 4.911, 10.952], [1.25, 0.537, 7.269], [0.655, 1.933, 5.148], [3.642, 8.702, 6.594], [6.142, 5.999, 8.906], [7.692, 2.221, 12.983], [8.305, 3.455, 10.404], [10.074, 1.261, 8.983], [5.69, 8.135, 10.692], [0.728, 7.141, 7.785], [2.268, 1.88, 9.326], [9.621, 7.134, 5.238], [8.644, 1.46, 8.123], [10.139, 5.967, 7.542], [3.02, 0.403, 5.476], [5.472, 4.495, 11.475], [3.329, 2.322, 14.42], [1.666, 10.385, 12.377], [7.911, 2.54, 9.078], [8.157, 8.766, 11.366], [2.277, 10.182, 13.879], [0.461, 9.756, 5.043], [5.134, 6.863, 9.864], [0.999, 1.764, 8.306], [9.537, 4.462, 10.051], [2.16, 6.698, 7.133], [0.77, 6.861, 9.381], [8.656, 2.3, 11.593], [4.944, 6.432, 6.67], [1.363, 0.512, 5.652], [9.888, 6.601, 11.469], [1.223, 3.819, 16.895], [7.773, 0.113, 7.897], [3.307, 0.544, 9.459], [8.379, 9.39, 5.726], [4.614, 3.205, 10.849], [7.14, 9.61, 6.784], [4.124, 10.233, 6.533], [3.674, 7.267, 7.305], [6.268, 1.644, 12.371], [10.28, 2.947, 6.133], [9.62, 8.156, 11.808], [6.822, 8.001, 11.934], [1.707, 9.217, 11.207], [0.19, 5.65, 10.431], [3.781, 9.689, 13.766], [0.056, 8.493, 7.19], [9.87, 8.713, 5.737], [4.791, 1.858, 11.757], [0.097, 9.117, 10.868], [2.579, 8.001, 11.693], [5.234, 4.523, 13.025], [8.251, 1.412, 14.294], [2.468, 3.687, 14.54], [9.252, 5.818, 6.186], [8.962, 2.128, 6.671], [4.563, 5.73, 10.85], [1.146, 4.257, 15.312], [9.746, 4.379, 5.542], [3.961, 7.389, 8.9], [6.796, 8.162, 7.447], [7.65, 5.815, 6.592], [4.055, 0.388, 8.027], [0.745, 3.134, 7.449], [2.314, 9.842, 9.802], [4.923, 7.124, 21.186], [8.481, 6.8, 15.296], [4.854, 0.966, 17.068], [8.161, 6.167, 17.153], [4.922, 3.24, 22.659], [6.618, 8.862, 18.637], [3.172, 4.536, 22.289], [1.33, 0.314, 16.616], [1.423, 3.241, 22.661], [6.674, 9.787, 22.286], [10.173, 0.758, 20.9], [6.672, 3.287, 20.704], [6.306, 10.1, 16.426], [4.925, 8.492, 22.657], [4.922, 0.433, 22.711], [2.885, 1.647, 17.264], [3.171, 3.286, 20.704], [1.648, 5.934, 17.626], [3.173, 9.787, 22.286], [8.376, 7.335, 19.016], [6.67, 4.536, 22.289], [-0.186, 3.102, 18.521], [4.966, 10.072, 18.783], [1.338, 1.96, 19.138], [3.173, 0.759, 20.897], [8.364, 9.854, 18.469], [8.421, 7.123, 21.187], [10.176, 8.537, 20.7], [10.226, 6.837, 17.341], [8.514, 2.257, 19.146], [10.173, 9.784, 22.288], [10.048, 9.374, 16.584], [3.174, 6.009, 20.9], [3.559, 4.818, 17.613], [4.992, 2.407, 18.727], [1.422, 7.123, 21.184], [10.204, 3.825, 14.775], [1.313, 4.583, 19.098], [6.45, 5.188, 18.27], [8.423, 8.492, 22.658], [8.422, 0.433, 22.716], [6.892, 3.287, 18.52], [3.143, 7.319, 17.18], [1.414, 9.392, 14.99], [10.174, 3.284, 20.707], [8.412, 3.279, 15.518], [10.108, 8.552, 18.524], [2.902, 3.189, 18.567], [10.16, 1.606, 16.848], [4.924, 1.873, 21.186], [3.174, 8.536, 20.702], [1.422, 5.682, 22.712], [4.922, 5.683, 22.713], [4.948, 6.23, 17.26], [1.423, 1.873, 21.188], [8.424, 3.242, 22.661], [7.118, 2.119, 16.856], [7.109, 4.728, 15.908], [8.419, 5.682, 22.715], [6.671, 6.009, 20.899], [1.454, 7.404, 19.092], [6.676, 8.537, 20.701], [1.422, 8.491, 22.656], [6.675, 0.761, 20.898], [1.424, 0.432, 22.714], [3.245, 8.823, 18.532], [10.172, 4.537, 22.29], [4.616, 2.045, 15.322], [4.894, 7.433, 19.03], [8.912, 4.229, 17.504], [8.425, 1.874, 21.19], [10.17, 6.009, 20.901], [4.304, 8.797, 12.22], [2.165, 1.148, 14.687], [3.638, 2.0, 12.85], [1.412, 9.791, 18.333], [6.588, 7.59, 17.084], [9.891, 8.446, 13.325], [5.039, 6.637, 15.283], [9.659, 0.432, 10.962], [6.643, 5.74, 14.094], [5.118, 8.775, 15.156], [2.615, 3.539, 10.638], [8.376, 10.767, 16.488], [3.604, 9.847, 16.648], [2.712, 6.178, 11.624], [-0.066, 7.672, 15.158], [7.676, 3.704, 13.623]]}, "run_times": ["melt and quench of 2 cells with the learned potential PET-MAD, 64 runs (160 atoms): 1,886 to 5,383 s each on 4 vCPUs (AMD EPYC, Intel Xeon).", "r²SCAN relaxation, 128 runs (160 atoms): 102 to 1,441 s each on 16 vCPUs (AMD EPYC, Intel Xeon).", "HSE06 single point, 4 runs (160 atoms): 375 to 519 s each on 16 vCPUs (AMD EPYC)."]}